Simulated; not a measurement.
{"series": "(MeCp)* → cyclo[C(CH2)CHCHCHCH]* + H* (MeCp is methylcyclopentadienyl, C6H7), on the clean faces of conductors", "what_changes": "the face", "about": "These values are gathered from the members' own records, and the series may have further members that aren't given here. A pair of members is compared in the methods that have both. The methods disagree on it if two put it in opposite orders, each by more than any stated margin, and it's otherwise too close to tell if one is within that margin. Signs are counted likewise. A percentage is null where the mean size is within the margin. Agreement between methods doesn't show that they're right.", "quantities": [{"quantity": "the reaction's energy, in eV", "methods_and_checks": ["Plane-wave PAW DFT. rev-vdW-DF2 made the structures and vibrations, from starts that learned potentials proposed, and r²SCAN+rVV10, optB88-vdW and RPBE are single points on those structures. optB88-vdW is close kin to rev-vdW-DF2, so their agreement shows little, and RPBE has no dispersion, so it binds large fragments too weakly. A star marks what is adsorbed. Each fragment is alone in its cell on a clean face, where a film that grows is crowded and rough. Energies are electronic, with no zero-point energy unless they say so. Against 9 binding energies of H, O and small molecules on Ru, Rh and Ir, derived from measurements, the mean absolute error was 0.33 eV (29% of the mean size) in rev-vdW-DF2, 0.49 (43%) in r²SCAN+rVV10, 0.33 (29%) in optB88-vdW and 0.29 (25%) in RPBE. In rev-vdW-DF2, all of them were too strong. RPBE's error is mostly that of NH₃ and two alkanes, which it binds too weakly or not at all. In rev-vdW-DF2, 7 differences between them of over 0.2 eV (0.61 on average) were 25% off, and 100% had the right sign. So rev-vdW-DF2 missed our pass mark (0.2 eV and 25%, with differences under 50% off and 85% right in sign). Trends between faces are barely tested. No measured case had a halogen, a precursor or a large ligand, or was on Mo or a compound."], "members": [{"member": "Al₃Sc(111)", "rev-vdW-DF2": 0.07, "r²SCAN+rVV10": 0.02, "optB88-vdW": 0.08, "RPBE": 0.29}, {"member": "D0₂₃-ZrAl₃(110)", "rev-vdW-DF2": 0.3, "r²SCAN+rVV10": 0.33, "optB88-vdW": 0.32, "RPBE": 0.45}, {"member": "HfN(100)", "rev-vdW-DF2": -0.34, "r²SCAN+rVV10": -0.68, "optB88-vdW": -0.49, "RPBE": -0.34}, {"member": "HfSi(210)", "rev-vdW-DF2": 0.27, "r²SCAN+rVV10": 0.28, "optB88-vdW": 0.34, "RPBE": 0.5}, {"member": "Ir(100)", "rev-vdW-DF2": -0.45, "r²SCAN+rVV10": -0.57, "optB88-vdW": -0.39, "RPBE": -0.3}, {"member": "Ir(111)", "rev-vdW-DF2": -0.49, "r²SCAN+rVV10": -0.62, "optB88-vdW": -0.43, "RPBE": -0.32}, {"member": "Ir(211)", "rev-vdW-DF2": -0.5, "r²SCAN+rVV10": -0.65, "optB88-vdW": -0.44, "RPBE": -0.28}, {"member": "Pt(111)", "rev-vdW-DF2": -0.33, "r²SCAN+rVV10": -0.47, "optB88-vdW": -0.24, "RPBE": -0.11}, {"member": "PtSi(011)", "rev-vdW-DF2": -0.71, "r²SCAN+rVV10": -0.91, "optB88-vdW": -0.75, "RPBE": -0.6}, {"member": "Rh(100)", "rev-vdW-DF2": -0.33, "r²SCAN+rVV10": -0.43, "optB88-vdW": -0.29, "RPBE": -0.19}, {"member": "Rh(111)", "rev-vdW-DF2": -0.42, "r²SCAN+rVV10": -0.51, "optB88-vdW": -0.34, "RPBE": -0.21}, {"member": "Rh(211)", "rev-vdW-DF2": -0.31, "r²SCAN+rVV10": -0.43, "optB88-vdW": -0.26, "RPBE": 0.0}, {"member": "Ru(0001)", "rev-vdW-DF2": -0.59, "r²SCAN+rVV10": -0.67, "optB88-vdW": -0.52, "RPBE": -0.42}, {"member": "ScSi(010)", "rev-vdW-DF2": 0.07, "r²SCAN+rVV10": 0.04, "optB88-vdW": -0.01, "RPBE": 0.07}, {"member": "ZrSi₂(021)", "rev-vdW-DF2": -0.42, "r²SCAN+rVV10": -0.56, "optB88-vdW": -0.36, "RPBE": -0.27}], "agreement": {"margin": 0.05, "all methods but RPBE": {"on_each_member's_sign": {"agree": 13, "disagree": 0, "too_close_to_tell": 2}, "on_each_pair's_order": {"agree": 81, "disagree": 4, "too_close_to_tell": 20}}, "all methods": {"on_each_member's_sign": {"agree": 12, "disagree": 0, "too_close_to_tell": 3}, "on_each_pair's_order": {"agree": 79, "disagree": 5, "too_close_to_tell": 21}}, "r²SCAN+rVV10 against rev-vdW-DF2": {"on_each_member's_sign": {"agree": 13, "disagree": 0, "too_close_to_tell": 2}, "on_each_pair's_order": {"agree": 82, "disagree": 4, "too_close_to_tell": 19}, "mean_difference": -0.11, "mean_absolute_difference_as_percent_of_the_mean_size": 30.9, "mean_absolute_difference_in_changes_between_members_as_percent_of_their_mean_size": 28.3}, "optB88-vdW against rev-vdW-DF2": {"on_each_member's_sign": {"agree": 14, "disagree": 0, "too_close_to_tell": 1}, "on_each_pair's_order": {"agree": 84, "disagree": 4, "too_close_to_tell": 17}, "mean_difference": 0.0267, "mean_absolute_difference_as_percent_of_the_mean_size": 16.8, "mean_absolute_difference_in_changes_between_members_as_percent_of_their_mean_size": 20.0}, "RPBE against rev-vdW-DF2": {"on_each_member's_sign": {"agree": 14, "disagree": 0, "too_close_to_tell": 1}, "on_each_pair's_order": {"agree": 83, "disagree": 3, "too_close_to_tell": 19}, "mean_difference": 0.163, "mean_absolute_difference_as_percent_of_the_mean_size": 43.7, "mean_absolute_difference_in_changes_between_members_as_percent_of_their_mean_size": 26.5}}}, {"quantity": "the barrier, as the rise from the reactants to the highest of them, the top and the products, in eV", "methods_and_checks": ["Plane-wave PAW DFT. rev-vdW-DF2 made the structures and vibrations, from starts that learned potentials proposed, and r²SCAN+rVV10, optB88-vdW and RPBE are single points on those structures. optB88-vdW is close kin to rev-vdW-DF2, so their agreement shows little, and RPBE has no dispersion, so it binds large fragments too weakly. A star marks what is adsorbed. Each fragment is alone in its cell on a clean face, where a film that grows is crowded and rough. Energies are electronic, with no zero-point energy unless they say so. Against 15 barriers of small molecules on Ru, Rh, Ir and NiAl, derived from measurements (three are those of functionals that match molecular beams, one of them RPBE), the mean absolute error was 0.41 eV (46% of the mean size) in rev-vdW-DF2, 0.50 (55%) in r²SCAN+rVV10, 0.35 (39%) in optB88-vdW and 0.16 (18%) in RPBE. On average rev-vdW-DF2 put the 7 from the gas 0.56 eV (77%) too low, the 5 splittings on the surface 0.29 eV (31%) too low and the 3 recombinations 0.28 eV (22%) too high. In rev-vdW-DF2, 29 differences between them of over 0.2 eV (0.87 on average) were 58% off, and 86% had the right sign. So rev-vdW-DF2 missed our pass mark (0.2 eV and 25%, with differences under 50% off and 85% right in sign). RPBE met it. Trends between faces are barely tested. No measured case had a halogen, a precursor or a large ligand, or was on Mo or a silicide."], "members": [{"member": "Al₃Sc(111)", "rev-vdW-DF2": 1.32, "r²SCAN+rVV10": 1.33, "optB88-vdW": 1.35, "RPBE": 1.45}, {"member": "D0₂₃-ZrAl₃(110)", "rev-vdW-DF2": 1.28, "r²SCAN+rVV10": 1.39, "optB88-vdW": 1.3, "RPBE": 1.47}, {"member": "HfN(100)", "rev-vdW-DF2": 1.12, "r²SCAN+rVV10": 1.06, "optB88-vdW": 1.11, "RPBE": 1.29}, {"member": "HfSi(210)", "rev-vdW-DF2": 1.03, "r²SCAN+rVV10": 1.1, "optB88-vdW": 1.11, "RPBE": 1.3}, {"member": "Ir(100)", "rev-vdW-DF2": 0.55, "r²SCAN+rVV10": 0.52, "optB88-vdW": 0.62, "RPBE": 0.67}, {"member": "Ir(111)", "rev-vdW-DF2": 0.51, "r²SCAN+rVV10": 0.43, "optB88-vdW": 0.61, "RPBE": 0.66}, {"member": "Ir(211)", "rev-vdW-DF2": 0.65, "r²SCAN+rVV10": 0.67, "optB88-vdW": 0.6, "RPBE": 0.65}, {"member": "Pt(111)", "rev-vdW-DF2": 0.77, "r²SCAN+rVV10": 0.73, "optB88-vdW": 0.86, "RPBE": 0.94}, {"member": "PtSi(011)", "rev-vdW-DF2": 0.9, "r²SCAN+rVV10": 0.95, "optB88-vdW": 0.8, "RPBE": 0.88}, {"member": "Rh(100)", "rev-vdW-DF2": 0.34, "r²SCAN+rVV10": 0.3, "optB88-vdW": 0.41, "RPBE": 0.46}, {"member": "Rh(111)", "rev-vdW-DF2": 0.38, "r²SCAN+rVV10": 0.34, "optB88-vdW": 0.47, "RPBE": 0.56}, {"member": "Rh(211)", "rev-vdW-DF2": 0.41, "r²SCAN+rVV10": 0.33, "optB88-vdW": 0.5, "RPBE": 0.62}, {"member": "Ru(0001)", "rev-vdW-DF2": 0.21, "r²SCAN+rVV10": 0.18, "optB88-vdW": 0.29, "RPBE": 0.35}, {"member": "ScSi(010)", "rev-vdW-DF2": 0.96, "r²SCAN+rVV10": 1.04, "optB88-vdW": 0.99, "RPBE": 1.08}, {"member": "ZrSi₂(021)", "rev-vdW-DF2": 1.03, "r²SCAN+rVV10": 1.1, "optB88-vdW": 1.11, "RPBE": 1.31}], "agreement": {"margin": 0.05, "all methods but RPBE": {"on_each_member's_sign": {"agree": 15, "disagree": 0}, "on_each_pair's_order": {"agree": 93, "disagree": 1, "too_close_to_tell": 11}}, "all methods": {"on_each_member's_sign": {"agree": 15, "disagree": 0}, "on_each_pair's_order": {"agree": 90, "disagree": 1, "too_close_to_tell": 14}}, "r²SCAN+rVV10 against rev-vdW-DF2": {"on_each_member's_sign": {"agree": 15, "disagree": 0}, "on_each_pair's_order": {"agree": 96, "disagree": 0, "too_close_to_tell": 9}, "mean_difference": 0.000667, "mean_absolute_difference_as_percent_of_the_mean_size": 7.1, "mean_absolute_difference_in_changes_between_members_as_percent_of_their_mean_size": 17.1}, "optB88-vdW against rev-vdW-DF2": {"on_each_member's_sign": {"agree": 15, "disagree": 0}, "on_each_pair's_order": {"agree": 95, "disagree": 1, "too_close_to_tell": 9}, "mean_difference": 0.0447, "mean_absolute_difference_as_percent_of_the_mean_size": 8.6, "mean_absolute_difference_in_changes_between_members_as_percent_of_their_mean_size": 14.8}, "RPBE against rev-vdW-DF2": {"on_each_member's_sign": {"agree": 15, "disagree": 0}, "on_each_pair's_order": {"agree": 92, "disagree": 1, "too_close_to_tell": 12}, "mean_difference": 0.149, "mean_absolute_difference_as_percent_of_the_mean_size": 19.8, "mean_absolute_difference_in_changes_between_members_as_percent_of_their_mean_size": 21.3}}}]}